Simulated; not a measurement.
{"formula": "CuSe3I", "space_group": "R-3m", "property": "electric field gradients and quadrupole couplings", "method": {"name": "r²SCAN+rVV10", "program": "dft", "known_error": "In our tests on 74 crystals, 83 quadrupole couplings of various elements lay typically 10% from the measured ones, and within 25% four times in five, though small ones can be far off."}, "notes": ["The gradients are for atoms at rest. Vzz is the tensor's principal value of largest size. A coupling is the size of eQVzz/h, for the isotope's tabulated quadrupole moment Q (Stone, IAEA, INDC(NDS)-0833, 2021). A site's number counts its element's sites in the structure's order.", "Spin–orbit coupling is left out, which can move the gradients at and beside I. In our tests it moved some heavy elements' by next to nothing, and Bi's in Bi₂Se₃ by over half.", "The remaining notes are on the crystal's structure and ground state.", "r²SCAN+rVV10 puts Cu's and Ag's filled d levels too high, so such a compound's gap is typically 0.6 to 1.1 eV too narrow, and can close."], "structure": {"cell": {"a": 14.045, "c": 14.22}, "sites": [["Cu", "18h", 0.1649, 0.8351, 0.2207], ["Se", "18h", 0.0866, 0.9134, 0.1186], ["Se", "18h", 0.087, 0.913, 0.5404], ["Se", "18h", 0.088, 0.912, 0.8062], ["I", "18f", 0.3501, 0, 0]], "relaxed_in": "r²SCAN+rVV10", "starting_structure": "a measured one from the Crystallography Open Database"}, "values": {"sites": {"Cu": {"Vzz_1e21_V_per_m2": -1.74, "asymmetry": 0.64, "Vzz_axis": "at 30° to its shortest bond (to Se)", "isotope": "63Cu", "quadrupole_coupling_size_MHz": 9.24, "highest_NQR_line_MHz": 4.93}, "Se1": {"Vzz_1e21_V_per_m2": -47.6, "asymmetry": 0.37}, "Se2": {"Vzz_1e21_V_per_m2": -51.3, "asymmetry": 0.32}, "Se3": {"Vzz_1e21_V_per_m2": -64.6, "asymmetry": 0.24}, "I": {"Vzz_1e21_V_per_m2": -14.9, "asymmetry": 0.66, "isotope": "127I", "quadrupole_coupling_size_MHz": 249, "highest_NQR_line_MHz": 69.6}}}, "ground_state": {"method": "r²SCAN+rVV10", "program": "dft", "energy_above_hull_meV_per_atom": 0, "magnetic_order": "none"}, "notes_on_the_results": {"notes": ["By Löwdin's projections, Cu's d orbitals hold 9.83 electrons, and dxy + dx²−y² − (dxz + dyz)/2 − dz² is +0.01, with z along the axis of Vzz. These counts move charge from anions to cations, so they compare only between sites with like neighbours, and to about 0.03 electron. A positive imbalance makes Vzz more positive, but uneven p orbitals, which aren't counted, often outweigh it."]}, "run_times": {"this_property": ["r²SCAN+rVV10 single point with electric field gradients (30 atoms, 54 k-points): 25 s on 16 vCPUs (AMD EPYC).", "r²SCAN+rVV10 single point (30 atoms, 54 k-points): 30 s on 16 vCPUs (AMD EPYC).", "Together these used 15 vCPU-minutes."]}}